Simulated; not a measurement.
{"formula": "Ti8V2Ir", "space_group": "C2/m", "property": "Bader charges", "method": {"name": "r²SCAN, with Bader's analysis of the density", "program": "our DFT code", "known_error": "In our tests on over 100 crystals, our DFT code's and VASP's mean charges of an element differed by 0.01 e in the median, and by about 0.3 e at most, in perchlorates, where our DFT code's match a calculation with all the electrons."}, "notes": ["Sites are numbered by element in the order of the structure's list, and are given only where an element's atoms differ by 0.05 e or more.", "A Bader charge is not an oxidation state: in a salt it's usually smaller, and in an alloy it also counts how the atoms share the space.", "Our own script averages the atoms' charges, and gives any maximum of the density on a bond between two like atoms of a non-metal or metalloid to those atoms.", "Electrons between the atoms, as in an electride, count as an atom's unless the density has a maximum there.", "The values leave out spin–orbit coupling.", "The remaining notes are on the crystal's structure and ground state.", "r²SCAN can give a metal moments that are too large, or that the real one lacks, and can choose the wrong order."], "structure": {"cell": {"a": 15.012, "b": 4.458, "c": 5.336, "beta": 90.86}, "sites": [["Ti", "4i", 0.0859, 0, 0.4263], ["Ti", "4i", 0.1763, 0, 0.9067], ["Ti", "4i", 0.3548, 0, 0.7864], ["Ti", "4i", 0.4551, 0, 0.2657], ["V", "4i", 0.2695, 0, 0.3518], ["Ir", "2a", 0, 0, 0]], "relaxed_in": "r²SCAN", "starting_structure": "a calculated one from the Alexandria database"}, "values": {"mean_charges_e": {"Ti": 0.59, "V": -0.84, "Ir": -3.08}, "charges_of_unlike_sites_e": {"Ti1": 0.46, "Ti2": 0.74, "Ti3": 0.39, "Ti4": 0.79}, "mean_basin_volumes_Å3": {"Ti": 13.8, "V": 19.6, "Ir": 29.4}}, "ground_state": {"method": "r²SCAN", "program": "our DFT code", "energy_above_hull_meV_per_atom": 13, "magnetic_order": "antiferromagnetic"}, "run_times": {"this_property": ["Our DFT code, r²SCAN single point with Bader charges (22 atoms, 288 k-points, spin-polarised): 83 s on 16 vCPUs (AMD EPYC)."]}}